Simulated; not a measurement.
{"fragment": "cyclo[CH(O)CHCHCHCH]", "formula": "C5H5O", "face": "Rh(100)", "about": "Part of a network of reactions for the thermal atomic layer deposition of Rh on itself. The slab was cut from the crystal at rev-vdW-DF2's lattice (a = 3.811 Å), and is 7.6 Å thick, with its lowest 60% of atoms held. In rev-vdW-DF2 its surface energy is 14% above that of the lowest face that was tried, (111). In rev-vdW-DF2's tests of this slab with Cl, CO and an adatom, a finer k-mesh than the energies' moved an energy of adsorption by up to 0.01 eV (0.6%), a wider cell (where the site was the same) by 0.007 eV (0.4%), and more held layers by 0.02 eV (1.1%), where the percentages are of those energies' mean size.", "method": "Plane-wave PAW DFT. rev-vdW-DF2 made the structures and vibrations, from starts that learned potentials proposed, and r²SCAN+rVV10, optB88-vdW and RPBE are single points on those structures. optB88-vdW is close kin to rev-vdW-DF2, so their agreement shows little, and RPBE has no dispersion, so it binds large fragments too weakly. A star marks what is adsorbed. Each fragment is alone in its cell on a clean face, where a film that grows is crowded and rough. Energies are electronic, with no zero-point energy unless they say so. The slab is Rh80, with its lowest 48 atoms held, in a cell of 1.16 nm² by 25 Å, with a dipole correction. Its k-mesh is 2×2 shifted for structures and 3×3 for energies, which are extrapolated from a Gaussian smearing of 0.2 eV. Each energy had a search for lower electronic states. rev-vdW-DF2's also tested for a magnet, and the other methods have spin only where it found one. Free molecules and solids were relaxed in rev-vdW-DF2 too, in cells and meshes of their own, and each method has one cutoff for them and the slab. Atoms count as bonded within 1.22 times the sum of their covalent radii plus 0.1 Å, and hollows of different stacking aren't told apart. Wavenumbers are with the slab held still, so by the reduced mass the stretch of a bond to one of its atoms is too low, by up to about half where that atom is much the lighter.", "search": "The learned potential PET-MAD relaxed 112 starts, which were made by docking it at random sites. It then tried 96 changes to the lowest. Another learned potential relaxed 144 more starts. DFT relaxed 3 of the proposed structures.", "known_errors": ["Against 9 binding energies of H, O and small molecules on Ru, Rh and Ir, derived from measurements, the mean absolute error was 0.33 eV (29% of the mean size) in rev-vdW-DF2, 0.49 (43%) in r²SCAN+rVV10, 0.33 (29%) in optB88-vdW and 0.29 (25%) in RPBE. In rev-vdW-DF2, all of them were too strong. RPBE's error is mostly that of NH₃ and two alkanes, which it binds too weakly or not at all. In rev-vdW-DF2, 7 differences between them of over 0.2 eV (0.61 on average) were 25% off, and 100% had the right sign. So rev-vdW-DF2 missed our pass mark (0.2 eV and 25%, with differences under 50% off and 85% right in sign). Trends between faces are barely tested. No measured case had a halogen, a precursor or a large ligand, or was on Mo or a compound.", "A random 75 early fragments were searched again, about three times as hard and from another seed. In rev-vdW-DF2 that found a state over 0.1 eV lower (3% of a mean formation energy) in 6 of them, by at most 0.8 eV. The larger ones among them had had about 50 to 65 starts on PET-MAD, where later ones have 112."], "first_starts_that_became_something_else_on_PET-MAD": {"cyclo[C(O)CHCHCHCH]* + H*": 18, "cyclo[CCH(O)CHCHCH]* + H*": 5, "[CH]1[CH][CH]2[O][CH]2[CH]1*": 3, "cyclo[C(O)CCHCHCH]* + 2 H*": 1, "others": 2}, "formation_energy_eV": {"reaction": "H2O(g) + 5 CH4(g) → cyclo[CH(O)CHCHCHCH]* + 8.5 H2(g)", "rev-vdW-DF2": 4.19, "r²SCAN+rVV10": 4.57, "optB88-vdW": 4.2, "RPBE": 6.51, "range": "2.32 eV, 48% of their mean size (0.38 eV without RPBE)", "signs": "agree"}, "in_rev-vdW-DF2": {"bonded": "O to 2 Rh; C to 1 Rh (×4)", "bonds_to_the_slab_Å": {"O1–Rh(s)": [2.09, 2.09], "C4–Rh(s)": [2.12], "C6–Rh(s)": [2.21], "C8–Rh(s)": [2.21], "C10–Rh(s)": [2.12]}, "own_bonds_Å": {"O1–C2": 1.44, "C2–C4": 1.53, "C4–C6": 1.43, "C6–C8": 1.48, "C2–C10": 1.53, "C8–C10": 1.43}, "bader_charge_e": -0.57, "bader_charges_e": {"O1": -0.93, "C2": 0.49, "C4": -0.1, "C6": -0.1, "C8": -0.1, "C10": -0.1}, "work_function_eV": {"clean": 5.37, "with_it": 4.64}, "d_band_centre_of_the_bonded_atoms_when_clean_eV": -1.69, "largest_move_of_a_slab_atom_Å": 0.14, "wavenumbers_cm-1": "99 138 199 308 339 376 399 478 549 560 716 717 774 787 845 875 908 938 956 975 1036 1038 1199 1228 1239 1298 1309 1356 2862 3024 3036 3075 3076", "poses_and_their_eV_above_it_on_the_structures_mesh": [["O to 2 Rh; C to 1 Rh (×4)", 0.0], ["O to 1 Rh; C to 1 Rh (×4)", 0.34], ["O to 2 Rh; C to 1 Rh (×4)", 0.47]], "structure_Å": "O1 0.00 0.00 1.62; C2 1.19 0.00 2.42; H3 0.84 0.00 3.47; C4 2.11 1.20 2.18; H5 1.84 2.17 2.62; C6 3.46 0.74 2.07; H7 4.33 1.31 2.40; C8 3.46 -0.74 2.07; H9 4.33 -1.31 2.40; C10 2.11 -1.20 2.18; H11 1.84 -2.17 2.62; Rh(s) -0.09 1.40 0.07; Rh(s) -0.09 -1.40 0.07; Rh(s) 2.62 1.38 0.13; Rh(s) 2.62 -1.38 0.13"}, "run_times": ["a search for a fragment's poses with the learned potential PET-MAD (91 atoms): 778 s on 16 vCPUs (AMD EPYC).", "relaxations with a learned potential, and not DFT (91 atoms): 17 s on one shared H100.", "rev-vdW-DF2 relaxation of a slab, 4 runs (80 to 91 atoms): 67 to 335 s each on 16 vCPUs (Intel Xeon).", "rev-vdW-DF2 single point on a slab, with a search for lower electronic states, 3 runs (80 to 91 atoms): 36 to 538 s each on 16 vCPUs (AMD EPYC).", "r²SCAN+rVV10 single point on a slab, with a search for lower electronic states, 2 runs (80 to 91 atoms): 157 to 191 s each on 16 vCPUs (AMD EPYC).", "optB88-vdW single point on a slab, with a search for lower electronic states, 2 runs (80 to 91 atoms): 111 to 129 s each on 16 vCPUs (Intel Xeon).", "RPBE single point on a slab, with a search for lower electronic states, 2 runs (80 to 91 atoms): 51 to 153 s each on 16 vCPUs (AMD EPYC, Intel Xeon).", "rev-vdW-DF2 force constants of an adsorbate by finite differences in the DFT code, 2 runs (91 atoms): 1,086 to 2,299 s each on 16 vCPUs (Intel Xeon)."]}